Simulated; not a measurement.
{"formula": "CaYCuTeSe2", "space_group": "Cmcm", "property": "point defect", "of": {"defect": "N on Te's site"}, "method": {"name": "DD-RSH-CAM supercell at one k-point, with the atoms held where r²SCAN+rVV10 left them after a search in PBEsol, and corrected for its size", "program": "VASP 6.6.1, with our DFT code for the band gap and the permittivities, our DFT code for the step to the valence-band top, and pydefect 0.10.1 for the correction", "known_error": "Four deep acceptors' levels were 0.4 to 1.2 eV deeper than measured. Any check of this hybrid's levels against measurement, here or in the notes, used r²SCAN's step from the supercell's highest filled level to the valence-band top. None was repeated with the hybrid's own step, which is used here. That step is calculated in our DFT code, and is taken to be the same in VASP."}, "notes": ["Charges from +1 to −1 were calculated, in a supercell of 60 atoms whose images lie 11.1 Å apart. There, at one mean-value k-point, away from Γ, VASP relaxed nine defect structures with PBEsol, and then, with r²SCAN+rVV10, the best at each charge that the defect held. A relaxation stops, often at its first step in the second functional, once it is predicted to gain under 4 meV more in the first or 8 meV in the second, and that gain is counted. One that runs out of steps may have up to 50 meV left. The size correction (after Kumagai and Oba) uses a static permittivity of 13.1 to 17.3 by axis.", "Only the nearest neighbours are listed, so longer bonds may be left out.", "The remaining notes are on the crystal's structure and ground state.", "r²SCAN+rVV10 puts Cu's and Ag's filled d levels too high, so such a compound's gap is typically 0.6 to 1.1 eV too narrow, and can close."], "structure": {"cell": {"a": 4.034, "b": 13.549, "c": 11.07}, "sites": [["Ca", "4c", 0, 0.2187, 0.25], ["Y", "4a", 0, 0, 0], ["Cu", "4c", 0, 0.5242, 0.25], ["Te", "4c", 0, 0.9013, 0.25], ["Se", "8f", 0, 0.3648, 0.5766]], "relaxed_in": "r²SCAN+rVV10", "starting_structure": "a calculated one from the Open Quantum Materials Database"}, "values": {"host_band_gap_eV": 1.74, "stable_charges": [0, -1], "transition_levels": [{"charges": "0/-1", "above_valence_band_eV": 0.32, "below_conduction_band_eV": 1.42}]}, "ground_state": {"method": "r²SCAN+rVV10", "program": "our DFT code", "energy_above_hull_meV_per_atom": 41, "magnetic_order": "none"}, "notes_on_the_results": {"notes": ["VASP then ran DD-RSH-CAM on three of the defect's structures and on the perfect cell, with the atoms held. Those are the states that were stable in r²SCAN or might become so, and the hybrid hasn't tested any other charge. The valence-band top is the perfect cell's highest level, moved by DD-RSH-CAM's own step from its k-point to the true top, and the gap of 1.7 eV is DD-RSH-CAM's by our DFT code. These values leave out spin–orbit coupling, which narrows the ground state's gap by 0.07 eV. The step from the perfect cell's highest filled level to the valence-band top is 0.41 eV, by two DD-RSH-CAM runs in our DFT code on r²SCAN+rVV10's structures: the perfect supercell at its one k-point, and the crystal's own cell on a k-mesh. Having only one k-point shifts that level, usually downwards through the exact exchange, and counting the step from it cancels that error. DD-RSH-CAM's share of exact exchange falls from 100% at short range to 14% at long range, which is the inverse of the crystal's electronic permittivity, and is half way between at 0.4 Å. In our tests DD-RSH-CAM gives Cu₂O its measured gap, but makes those of CuCl, CuBr and CuI 0.5 to 0.8 eV too wide.", "As the Fermi level rises through the gap, the defect's charge goes from 0 to −1. (0/−1) lies 0.32 eV above the valence-band top and 1.42 eV below the conduction-band bottom. No positive state was found to be stable in the gap.", "Counting from the valence-band top, the study from r²SCAN+rVV10's energies, in HSE06's gap of 1.5 eV, has (0/−1) at 0.25 eV. That puts (0/−1) 1.21 eV below HSE06's conduction-band bottom.", "At a charge of −1, it has 2 Cu at 2.06 Å and 2 Y at 2.24 Å, where Te had 2 Cu at 2.62 Å, 2 Y at 3.07 Å and 2 Ca at 3.19 Å (of which 2 Ca are now 3.78 Å away), and lies 0.7 Å off the site. At a charge of 0, with one unpaired electron and 47% of the atoms' spin on one N, it has 2 Cu at 1.95 Å and 2 Y at 2.36 Å, where Te had 2 Cu at 2.62 Å, 2 Y at 3.07 Å and 2 Ca at 3.19 Å (of which 2 Ca are now 4.07 Å away), and lies 1.0 Å off the site."]}, "run_times": {"this_property": ["Our DFT code, r²SCAN DFPT permittivity and Born charges with their ground state (12 atoms, 96 k-points, further k-points of its own for the field's response): 83 s on 16 vCPUs (AMD EPYC).", "Our DFT code, RPA@r²SCAN dielectric matrix at one q-point with its ground state (12 atoms, 3 k-points, 1,262 empty bands, 150 eV screening cutoff): 30 s on 16 vCPUs (AMD EPYC).", "Our DFT code, DD-RSH-CAM single point (12 atoms, 81 k-points): 2.2 min on 16 vCPUs (AMD EPYC).", "Our DFT code, DD-RSH-CAM's screened stand-in single point with band energies (12 atoms, 81 k-points, bands at 1 k-point): 2.5 min on 16 vCPUs (AMD EPYC).", "Our DFT code, r²SCAN single point, 2 runs (12 atoms): 12 s (40 k-points) and 36 s (144 k-points) on 4 vCPUs (AMD EPYC).", "Our DFT code, r²SCAN single point with band energies, 2 runs (12 atoms, 40 k-points): 16 s (bands at 4 k-points) and 27 s (bands at 52 k-points) on 4 vCPUs (AMD EPYC).", "Our DFT code, HSE06 single point with band energies (12 atoms, 81 k-points, bands at 1 k-point): 2.6 min on 16 vCPUs (AMD EPYC).", "Our DFT code, r²SCAN single point with band energies (12 atoms, 96 k-points, bands at 4 k-points): 21 s on 4 vCPUs (Intel Xeon).", "Our DFT code, r²SCAN DFPT Γ-point phonons, permittivity and Born charges with their ground state (12 atoms, 96 k-points, further k-points of its own for the field's response): 2.7 min on 16 vCPUs (Intel Xeon).", "pydefect, finite-size charge corrections, 16 runs: 2 to 3 s each on 4 vCPUs, summing to 38 s.", "Our DFT code, DD-RSH-CAM single point of the perfect supercell for the step to the valence-band top (60 atoms, 1 k-point): 57 s on 16 vCPUs (Intel Xeon).", "Our DFT code, DD-RSH-CAM single point with band edges for the step to the valence-band top (12 atoms, 84 k-points): 30 s on 16 vCPUs (Intel Xeon).", "Its runs, timed or not, include those on the perfect crystal, and the semilocal search for the defect's structures."]}}